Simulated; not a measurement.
{"material": "A free film of tetragonal (P4₂/nmc) Hf0.5Zr0.5O2 with (101) faces, 5 layers of cations thick, at its crystal's own lattice, with 6 × (H2O taken up) on each face of the cell", "series": ["A free film of tetragonal (P4₂/nmc) Hf0.5Zr0.5O2 with (101) faces, 5 layers of cations thick, at its crystal's own lattice, with both faces ended alike. What changes is the ending.", "A free film of a compound in the phase tetragonal (P4₂/nmc) with (101) faces, 5 layers of cations thick, at its crystal's own lattice, with 6 × (H2O taken up) on each face of the cell. What changes is the compound.", "A free film of Hf0.5Zr0.5O2 with faces that come from the fluorite cube's {111}, 5 layers of cations thick, at its crystal's own lattice, with 6 × (H2O taken up) on each face of the cell. What changes is the phase and its face.", "A free film of tetragonal (P4₂/nmc) Hf0.5Zr0.5O2 with (101) faces, 5 layers of cations thick, at its crystal's own lattice, with n × (H2O taken up) on each face of the cell. What changes is the number n."], "method": "Plane-wave PAW DFT in VASP 6.6.1, with static nuclei and a 600 eV cutoff, on a neutral periodic film of Hf10Zr10O52H24 with 14 Å of vacuum and a dipole correction. It was cut from the crystal's r²SCAN+rVV10 structure (indexed on a cell of 3.580, 3.580 and 5.181 Å at 90.0°, 90.0° and 90.0°), with a face of 7.159 × 7.243 Å at 60.4°. Hf and Zr fill alternate planes, which cross the film. Energies are on a 1×2 k-mesh that is shifted off Γ. Levels are on a 2×2 one with Γ, which can miss a band's edge, and so are HSE06's energies, as differences from r²SCAN+rVV10's. One-shot HSE06 is HSE06's energy and levels on r²SCAN+rVV10's orbitals, without self-consistency. There is no vibrational energy, substrate or electrode. The learned potential PET-MAD, with an electrostatic term of ours, relaxed 1763 arrangements of a face on 1 cut of the crystal, with the inside held, and then 48 whole films. It also relaxed 1 start made from the forms that like films take at another thickness or strain, in a smaller cell or in a like compound, or from its own with Hf and Zr exchanged. With steps from PET-MAD, r²SCAN+rVV10 relaxed 4 structures, and this is the lowest that keeps the phase. The others ended +0.00, +0.07 and +0.07 eV from it. No larger cell was searched, and no other phase unless this film or a like one fell into it. Every atom was free, with no symmetry. The other functionals' values are single points on that structure and on its crystal's. By our own marks, a film keeps its phase if at most a twentieth of its middle layers' bonds break, as few are new, and as vectors they lie within 0.3 Å of the crystal's on average, and keep 40% of the differences between their lengths. A bond that moves by over 1.2 Å counts as broken.", "known_errors": ["r²SCAN+rVV10's adsorption energies of water, with no vibrations, against 10 heats measured on oxides' powders: 39% off on average (our mark is 25%), and 10 are too large in size; the changes between them are 59% off (mark 50%), and 26 of 33 go the right way. This missed our marks.", "r²SCAN+rVV10's adsorption energies of water and ammonia, with no vibrations, against 6 from thermal desorption off single faces of TiO2 and MgO: 24% off on average (our mark is 25%), and 5 are too large in size; the changes between them are 40% off (mark 50%), and 6 of 6 go the right way. This met our marks.", "r²SCAN+rVV10's surface energies with water, against 7 measured on powders: 62% off on average (our mark is 25%), and 0 are too large in size; the changes between them are 92% off (mark 50%), and 13 of 17 go the right way. This missed our marks.", "The crystals' ionisation energies in HSE06, one-shot or self-consistent, against 9 from photoemission on oxides and GaN: 7% off on average (our mark is 10%), and 3 are too large in size; the changes between them are 71% off (mark 50%), and 24 of 27 go the right way. This missed our marks.", "A search with twice the effort, from another seed, found a lower form, by over 0.02 J/m², in 3 of 34 films with an ending or moved ions that keep their phase. The largest gain was 0.09 J/m², or 8% of their mean surface energy.", "The records give the forms so found, but a film with no such start may have missed as much.", "With hydrogen on the faces, the levels depend on which of several nearly tied arrangements is lowest. In 33 of our first 94 watered films with several forms, those within 0.1 eV of each other differed by over 0.5 eV in the vacuum's step, and by up to 1.9 eV, or 30% of an ionisation energy.", "In PBEsol, Quantum ESPRESSO's energies for each area differ from VASP's by 1.1% on average, in 82 of our bare films.", "On average over the 306 of our bare Hf0.5Zr0.5O2 films that had both, one-shot HSE06 differs from self-consistent HSE06 by 0.2% in the energy for each area, +0.05 eV (+0.6%) in the ionisation energy and +0.13 eV (+2.4%) in the gap."], "doubts": ["Some of these results are doubtful; see the notes after them."], "thickness_at_the_crystal's_density_nm": 1.47, "r²SCAN+rVV10_phase": "Of the 64 bonds that its middle has as cut, it has broken 0, and it has made 0 new. As vectors they lie 0.04 Å from the crystal's, and have 106% of the differences between their lengths. The coordination there is 6.6. So it keeps its phase.", "energies": {"about": "The film's energy over that of its crystal and the gases, for the area of its two faces, so it's their mean. The cell takes up 12 H2O, as free molecules at 0 K.", "surface_energy_J_per_m2": {"r²SCAN+rVV10": -0.866, "r²SCAN": -0.82, "PBEsol": -0.914, "LDA": -1.461, "one-shot HSE06": -0.593}, "the_compound's_usual_phase": "monoclinic (P2₁/c)", "the_film's_energy_over_that_phase's_crystal_and_the_gases_meV_per_cation": {"r²SCAN+rVV10": -148.8, "r²SCAN": -116.7, "PBEsol": -150.4, "LDA": -326.4, "one-shot HSE06": -40.9}, "its_own_crystal's_part_of_that_meV_per_cation": {"r²SCAN+rVV10": 94.9, "r²SCAN": 114.1, "PBEsol": 106.6, "LDA": 84.7, "one-shot HSE06": 125.9}, "coverage": "13.31 × (H2O taken up) per nm²", "energy_of_the_change_from_the_bare_film_eV": {"for": "each (H2O taken up)", "r²SCAN+rVV10": -1.113, "r²SCAN": -0.983, "PBEsol": -0.999, "LDA": -1.362, "one-shot HSE06": -0.831, "methods_agree_on_the_sign": "yes"}}, "r²SCAN+rVV10_stress": {"about": "The film's stress beyond its crystal's, as the mean of its two faces. It's positive where a face would shrink, and x is along the cell's first axis.", "surface_stress_N_per_m": {"xx": -0.89, "yy": 1.26, "xy": 0.21}}, "levels_eV": {"the_top's_vacuum_over_the_bottom's": {"r²SCAN+rVV10": -0.07, "r²SCAN": -0.07, "PBEsol": -0.06, "LDA": -0.07}, "about_the_edges": "Against the vacuum beside each face. The film's own edges are its last filled and first empty levels, wherever in the film they lie. The crystal's edges are those of the bulk, placed by the mean potential at the middle layers' cations, so they leave out surface states and confinement.", "the_film's_own_edges": {"r²SCAN+rVV10": {"top": {"ionisation_energy": 5.76, "electron_affinity": 0.87}, "bottom": {"ionisation_energy": 5.83, "electron_affinity": 0.93}, "gap": 4.89}, "one-shot HSE06": {"top": {"ionisation_energy": 6.48, "electron_affinity": 0.81}, "bottom": {"ionisation_energy": 6.55, "electron_affinity": 0.87}, "gap": 5.67}}, "the_crystal's_edges": {"r²SCAN+rVV10": {"top": {"ionisation_energy": 5.7, "electron_affinity": 0.88}, "bottom": {"ionisation_energy": 5.77, "electron_affinity": 0.94}, "gap": 4.82}, "one-shot HSE06": {"top": {"ionisation_energy": 6.4, "electron_affinity": 0.37}, "bottom": {"ionisation_energy": 6.47, "electron_affinity": 0.44}, "gap": 6.03}}, "change_in_the_crystal's_ionisation_energy_from_the_bare_film_as_the_faces'_mean": {"r²SCAN+rVV10": -1.91, "one-shot HSE06": -1.91, "methods_agree_on_the_sign": "yes"}}, "r²SCAN+rVV10_structure": {"about": "Coordinations are Hoppe's effective ones, with their weighted bond lengths. An anion's charge is Bader's, with its hydrogens'. A face's anions are those down to 1.2 Å under its outer layer of cations.", "space_group_within_0.05_A": "P1", "its_cut_leaves_two_like_faces": true, "the_crystal": {"coordination": 6.7, "bond_A": 2.15, "bader_charge_e": 2.68, "anions": ["8 O on 4 cations at 2.22 Å, -1.34 e"]}, "layers_of_cations_from_the_top": {"coordination": [6.0, 6.6, 6.6, 6.5, 6.0], "bond_A": [2.123, 2.145, 2.145, 2.145, 2.124], "bader_charge_e": [2.68, 2.68, 2.68, 2.68, 2.68]}, "spacings_between_them_A": [2.976, 2.958, 2.96, 2.975], "their_changes_from_the_crystal's_percent": [1.0, 0.4, 0.5, 1.0], "each_face's_anions_and_any_foreign_ones_inside": {"top": ["2 O on 3 cations at 2.08 Å, -1.29 e", "4 O on 4 cations at 2.24 Å, -1.33 e", "2 OH on 1 cation at 2.11 Å, -0.69 e", "2 OH on 3 cations at 2.35 Å, -0.72 e", "2 OH2 on 0 cations, -0.00 e", "2 OH2 on 1 cation at 2.53 Å, -0.02 e"], "bottom": ["2 O on 3 cations at 2.08 Å, -1.29 e", "4 O on 4 cations at 2.24 Å, -1.33 e", "2 OH on 1 cation at 2.13 Å, -0.69 e", "2 OH on 3 cations at 2.35 Å, -0.72 e", "2 OH2 on 0 cations, -0.00 e", "2 OH2 on 1 cation at 2.49 Å, -0.02 e"]}, "cell_A": [[7.159, 0.0, 0.0], [3.58, 6.297, 0.0], [0.0, 0.0, 34.8]], "fractional_positions": {"H": "0.3931 0.6893 0.7990; 0.0012 0.6882 0.7884; 0.2556 0.8586 0.7684; 0.7969 0.8530 0.7680; 0.8128 0.4768 0.7513; 0.2930 0.4797 0.7497; 0.2846 0.1521 0.7408; 0.7802 0.1597 0.7404; 0.0629 0.1717 0.7378; 0.5588 0.1768 0.7373; 0.4320 0.6467 0.7274; 0.9347 0.6494 0.7271; 0.5026 0.9987 0.2733; 0.0040 0.0015 0.2730; 0.8746 0.4765 0.2631; 0.3714 0.4816 0.2629; 0.6527 0.4934 0.2605; 0.1479 0.5049 0.2597; 0.1390 0.1743 0.2495; 0.6192 0.1775 0.2488; 0.6385 0.7978 0.2326; 0.1814 0.7932 0.2322; 0.4348 0.9629 0.2122; 0.0451 0.9592 0.2010", "O": "0.2843 0.7216 0.7799; 0.8676 0.7066 0.7781; 0.2197 0.0597 0.7384; 0.7165 0.0667 0.7376; 0.8265 0.3704 0.7330; 0.3233 0.3671 0.7317; 0.4355 0.6493 0.6996; 0.9337 0.6497 0.6991; 0.9621 0.0836 0.6804; 0.4613 0.0832 0.6795; 0.5955 0.3201 0.6535; 0.0925 0.3195 0.6531; 0.1469 0.7238 0.6453; 0.6455 0.7212 0.6452; 0.7752 0.9615 0.6107; 0.2751 0.9616 0.6105; 0.3079 0.3932 0.6016; 0.8068 0.3951 0.6002; 0.9437 0.6244 0.5684; 0.4418 0.6243 0.5684; 0.4818 0.0482 0.5596; 0.9813 0.0480 0.5595; 0.6141 0.2812 0.5255; 0.1149 0.2812 0.5255; 0.6487 0.7129 0.5171; 0.1482 0.7137 0.5168; 0.2838 0.9437 0.4834; 0.7830 0.9438 0.4833; 0.8200 0.3697 0.4746; 0.3200 0.3698 0.4745; 0.9517 0.6030 0.4406; 0.4538 0.6029 0.4406; 0.9891 0.0327 0.4320; 0.4887 0.0330 0.4317; 0.6248 0.2633 0.3991; 0.1236 0.2639 0.3989; 0.1599 0.6882 0.3898; 0.6597 0.6891 0.3893; 0.2846 0.9287 0.3549; 0.7902 0.9290 0.3548; 0.3386 0.3364 0.3472; 0.8375 0.3373 0.3466; 0.9718 0.5733 0.3201; 0.4701 0.5728 0.3200; 0.5024 0.9977 0.3014; 0.0021 0.9995 0.3007; 0.1104 0.2867 0.2676; 0.6058 0.2837 0.2671; 0.7165 0.5862 0.2636; 0.2146 0.5952 0.2626; 0.5688 0.9439 0.2224; 0.1526 0.9293 0.2203", "Hf": "0.7879 0.4324 0.6735; 0.2874 0.4309 0.6721; 0.6289 0.7518 0.5860; 0.1282 0.7537 0.5860; 0.4680 0.0747 0.5008; 0.9683 0.0740 0.5006; 0.8094 0.3933 0.4160; 0.3104 0.3917 0.4159; 0.1549 0.7066 0.3319; 0.6564 0.7033 0.3315", "Zr": "0.7795 0.9482 0.6686; 0.2792 0.9469 0.6684; 0.6240 0.2608 0.5843; 0.1238 0.2612 0.5843; 0.4656 0.5791 0.4996; 0.9654 0.5791 0.4996; 0.3049 0.9002 0.4143; 0.8052 0.9005 0.4143; 0.1462 0.2224 0.3277; 0.6453 0.2218 0.3274"}}, "notes_on_the_results": {"doubts": ["The bare film that its change counts from is only metastable, 0.03 J/m² over one that has left the phase, in r²SCAN+rVV10.", "Some of its molecules are on no cation, and can turn at little cost, so its levels and the vacuum's step are those of just one of many nearly tied arrangements."]}, "run_times": ["a crystal's r²SCAN+rVV10 relaxation in VASP, with steps from PET-MAD, 2 runs (12 atoms): 246 to 255 s each on 16 vCPUs (AMD EPYC).", "a search of the faces with the learned potential PET-MAD, 5 runs (60 to 96 atoms): 301 to 2,699 s each on 16 vCPUs (AMD EPYC, Intel Xeon).", "a film's r²SCAN+rVV10 relaxation in VASP, with steps from PET-MAD, 6 runs (60 atoms): 713 to 1,944 s each on 16 vCPUs (AMD EPYC, Intel Xeon).", "a film's r²SCAN+rVV10 relaxation in VASP, with steps from PET-MAD, 4 runs (96 atoms): 629 to 1,263 s each on 32 vCPUs (AMD EPYC, Intel Xeon).", "relaxations with the learned potential PET-MAD, 3 runs (60 to 96 atoms): 55 to 79 s each on 8 vCPUs (AMD EPYC, Intel Xeon).", "a film's single points in VASP, in r²SCAN+rVV10, r²SCAN, PBEsol and the LDA, with Bader's charges by critic2 (96 atoms): 1,599 s on 32 vCPUs (AMD EPYC).", "a film's one-shot HSE06 single point in VASP, after one in r²SCAN+rVV10 (96 atoms): 1,804 s on 32 vCPUs (AMD EPYC).", "a crystal's single points in VASP, in r²SCAN+rVV10, r²SCAN, PBEsol and the LDA, with Bader's charges by critic2 (12 atoms): 261 s on 8 vCPUs (AMD EPYC).", "a crystal's one-shot HSE06 single point in VASP, after one in r²SCAN+rVV10, 3 runs (12 atoms): 203 to 313 s each on 8 vCPUs (AMD EPYC).", "a crystal's single points in VASP, in r²SCAN+rVV10, r²SCAN, PBEsol and the LDA, with Bader's charges by critic2, 2 runs (12 atoms): 192 to 322 s each on 16 vCPUs (AMD EPYC).", "a film's single points in VASP, in r²SCAN+rVV10, r²SCAN, PBEsol and the LDA, with Bader's charges by critic2 (60 atoms): 989 s on 16 vCPUs (AMD EPYC).", "a film's one-shot HSE06 single point in VASP, after one in r²SCAN+rVV10 (60 atoms): 1,426 s on 16 vCPUs (AMD EPYC).", "a molecule's r²SCAN+rVV10 relaxation in VASP, and its single points in the other functionals (3 atoms): 457 s on 16 vCPUs (AMD EPYC)."]}